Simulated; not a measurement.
{"material": "amorphous C₆₇Si₂₂H₁₁ at 2.117 g/cm³", "family": "covalent amorphous films", "design": {"base": "C", "second": "Si", "second_percent": 22, "third": "H", "third_percent": 11, "fourth": null, "fourth_percent": 0, "packing": 77}, "nominal_atomic_percent": {"C": 67.0, "H": 11.0, "Si": 22.0}, "method": "One cell of this glass, which learned potentials quenched from the melt and DFT then relaxed. One cell's values scatter about the glass's. Springs hindered gas molecules from forming while it was hot, and where there is Si they also hinder any O from bonding to C or H. The density is an input. So fast a quench leaves far more dangling bonds than a real film has, and the composition may really crystallise or unmix. VASP then calculated the cells in r²SCAN+rVV10 at one k-point, without spin. A cell counts as relaxed if no force is over 0.15 eV/Å. A learned potential proposes how the ions follow a strain or a field, and directions in which it slides are pinned. That can leave one cell's modulus a fifth too high. The moduli are Voigt's averages, an upper bound. Neighbours are counted within 0.4 Å of the sum of their covalent radii but not across four-membered rings, and their means are over the atoms other than hydrogen. The mean bond length averages each kind of bond's median, and leaves out bonds to hydrogen. The formation energy is from the elements' crystals and molecules, whose runs had their own cutoff and k-meshes, with no correction. The electrons' responses are plain r²SCAN's. The spectrum is of independent electrons on a finer mesh, with the empty bands raised by HSE06's shift. The index is at 633 nm, from ε∞ in a finite field, with that spectrum's dispersion. A defect's absorption can pull a cell's index below √ε∞.", "check_against_measurements": {"summary": "Against measurements on deposited films, at their measured densities, this method's mean error, and its root-mean-square error in a change, were: Young's modulus 15% high and 31% (9 cases, and 4 with no value); index 31% high and 76% (10 cases, and 7 with no value); dielectric constant κ 4% low and 23% (13 cases, and 1 with no value). Over amorphous materials of all sorts, they were 1% high and 2% for 50 bond lengths, and 1% high and 13% for 53 coordination numbers. The index did no better than predicting no change. No formation energy or thermal conductivity was compared.", "properties": {"Young's modulus": {"bar": "missed, with an error in a change of 31%, against a bar of 22% and 143% for predicting no change", "least_change_taken_as_resolved": "37%"}, "dielectric constant κ": {"bar": "missed, with an error in a change of 23%, against a bar of 15% and 40% for predicting no change", "least_change_taken_as_resolved": "27%"}, "mean bond length": {"bar": "missed, with an error in a change of 2.7% among films, against a bar of 2% and 22% for predicting no change", "least_change_taken_as_resolved": "4%"}, "mean coordination number": {"bar": "missed, with an error in a change of 13% (15% among films), against a bar of 10% and 69% for predicting no change", "least_change_taken_as_resolved": "17%"}}, "failed": {"refractive index": "an error in a change of 76%, against a bar of 3.5% and 18% for predicting no change"}}, "atoms_in_the_cell": {"C": 73, "H": 12, "Si": 24}, "density_g_per_cm3": 2.117, "youngs_modulus_gpa": 171.986, "mean_coordination": 3.361, "mean_bond_length_angstrom": 1.716, "formation_energy_ev_per_atom": 0.385, "pressure_gpa": -3.849, "bulk_modulus_gpa": 103.239, "shear_modulus_gpa": 70.351, "hse06_gap_between_levels_at_gamma_ev": 0.26, "failures": ["It gave no response to a field. Its gap in r²SCAN is under 0.25 eV, which is too narrow for a finite field."], "structure_from_the_learned_potential": {"cubic_cell_side_angstrom": 10.703, "positions_angstrom": {"C": [[6.543, 4.811, 2.443], [2.256, 0.936, 5.509], [3.744, 1.945, 10.562], [6.556, 3.319, 0.004], [10.335, 4.999, 6.681], [9.904, 7.924, 9.036], [1.779, 8.338, 6.447], [9.688, 8.901, 7.955], [5.645, 5.462, 4.645], [1.44, 2.205, 1.725], [6.411, 9.451, 1.815], [3.641, 6.882, 4.862], [9.927, 7.536, 0.687], [0.598, 9.419, 2.761], [9.339, 1.308, 1.734], [9.538, 5.47, 3.006], [8.398, 2.201, 2.22], [3.438, 0.243, 6.291], [0.669, 9.222, 4.278], [7.894, 4.444, 4.589], [9.667, 6.13, 7.323], [3.518, 7.28, 0.632], [2.725, 8.37, 0.178], [5.768, 1.17, 3.492], [0.956, 3.273, 3.79], [2.573, 8.59, 9.493], [2.693, 7.738, 4.226], [0.785, 3.582, 5.113], [1.94, 9.897, 8.996], [10.555, 9.934, 10.518], [6.328, 4.04, 6.423], [3.079, 7.596, 8.559], [1.765, 2.364, 3.052], [9.205, 5.195, 1.609], [1.718, 4.216, 9.964], [9.746, 1.701, 6.778], [5.521, 5.137, 6.011], [10.228, 10.118, 4.762], [5.574, 4.375, 10.237], [10.319, 4.479, 5.401], [1.659, 8.444, 4.994], [2.813, 7.872, 2.846], [9.956, 4.197, 9.663], [9.77, 5.631, 9.872], [4.439, 5.507, 8.244], [9.81, 6.527, 8.776], [4.696, 1.181, 4.419], [4.775, 0.73, 5.732], [9.219, 4.674, 4.28], [4.566, 6.221, 2.627], [10.189, 8.448, 10.328], [3.887, 6.51, 9.084], [4.174, 6.385, 10.492], [1.077, 10.687, 10.055], [5.108, 5.398, 0.362], [9.622, 6.13, 0.517], [4.61, 6.201, 4.043], [7.471, 3.68, 5.755], [6.71, 4.937, 3.836], [2.31, 2.145, 8.111], [10.169, 6.646, 3.394], [3.675, 6.755, 6.28], [3.266, 0.039, 2.164], [9.023, 6.998, 6.509], [0.491, 3.558, 9.733], [5.437, 5.451, 1.806], [3.629, 7.088, 2.058], [4.865, 4.234, 8.899], [8.676, 8.368, 6.909], [8.839, 1.42, 9.22], [9.796, 1.481, 8.251], [2.813, 7.584, 7.09], [4.54, 5.767, 6.85]], "H": [[1.688, 5.235, 10.33], [8.825, 6.694, 5.492], [10.519, 6.702, 4.414], [9.13, 3.652, 9.233], [0.259, 3.789, 3.137], [10.107, 2.718, 6.619], [7.703, 8.374, 7.427], [9.273, 9.808, 8.398], [3.425, 9.869, 6.086], [5.986, 8.462, 1.636], [0.695, 2.871, 1.31], [0.446, 4.608, 7.296]], "Si": [[1.945, 2.58, 6.292], [6.846, 10.326, 0.151], [6.458, 0.327, 6.551], [5.652, 0.294, 8.819], [10.039, 8.096, 2.39], [7.141, 2.192, 9.223], [7.836, 9.432, 3.121], [3.279, 0.479, 8.175], [2.197, 9.225, 1.822], [0.779, 9.481, 7.507], [0.72, 1.77, 9.096], [9.162, 0.429, 0.094], [7.566, 1.363, 3.688], [9.87, 10.627, 2.9], [2.928, 1.111, 3.755], [5.159, 0.114, 2.138], [8.042, 1.909, 5.933], [2.446, 1.022, 0.741], [0.375, 0.452, 6.03], [7.801, 3.833, 1.453], [8.354, 9.579, 5.455], [3.18, 3.26, 9.417], [5.673, 2.952, 7.72], [5.42, 1.8, 0.458]]}}, "structure_relaxed_by_dft": {"cubic_cell_side_angstrom": 10.703, "positions_angstrom": {"C": [[6.522, 4.767, 2.477], [2.261, 0.927, 5.477], [3.715, 1.929, 10.495], [6.548, 3.328, 0.016], [10.338, 5.007, 6.69], [9.844, 7.932, 9.047], [1.786, 8.346, 6.477], [9.683, 8.914, 7.941], [5.598, 5.383, 4.685], [1.433, 2.253, 1.704], [6.366, 9.474, 1.826], [3.624, 6.861, 4.894], [9.982, 7.497, 0.682], [0.667, 9.43, 2.786], [9.306, 1.294, 1.734], [9.566, 5.436, 3.017], [8.402, 2.199, 2.255], [3.44, 0.236, 6.261], [0.695, 9.229, 4.307], [7.872, 4.426, 4.621], [9.656, 6.135, 7.323], [3.549, 7.313, 0.668], [2.747, 8.405, 0.203], [5.765, 1.225, 3.478], [0.995, 3.37, 3.744], [2.589, 8.621, 9.517], [2.722, 7.762, 4.261], [0.781, 3.605, 5.082], [1.935, 9.915, 9.008], [10.528, 9.93, 10.566], [6.302, 3.982, 6.476], [3.083, 7.609, 8.589], [1.803, 2.447, 3.01], [9.185, 5.193, 1.634], [1.662, 4.261, 9.913], [9.751, 1.696, 6.757], [5.454, 5.053, 6.052], [10.198, 10.117, 4.746], [5.555, 4.368, 10.262], [10.312, 4.486, 5.404], [1.679, 8.463, 5.027], [2.869, 7.92, 2.886], [9.877, 4.187, 9.645], [9.703, 5.621, 9.872], [4.405, 5.493, 8.29], [9.738, 6.528, 8.783], [4.706, 1.226, 4.41], [4.779, 0.709, 5.706], [9.203, 4.681, 4.291], [4.572, 6.22, 2.661], [10.168, 8.437, 10.321], [3.892, 6.522, 9.123], [4.191, 6.403, 10.527], [1.104, 0.0, 10.103], [5.118, 5.407, 0.398], [9.612, 6.104, 0.523], [4.588, 6.159, 4.078], [7.479, 3.693, 5.823], [6.681, 4.875, 3.874], [2.271, 2.173, 8.059], [10.393, 6.524, 3.376], [3.632, 6.711, 6.314], [3.277, 0.105, 2.157], [9.086, 7.019, 6.467], [0.446, 3.584, 9.723], [5.435, 5.437, 1.836], [3.67, 7.122, 2.091], [4.86, 4.239, 8.936], [8.674, 8.368, 6.893], [8.83, 1.439, 9.214], [9.787, 1.51, 8.237], [2.801, 7.574, 7.129], [4.472, 5.704, 6.881]], "H": [[1.655, 5.31, 10.206], [8.995, 6.751, 5.422], [0.074, 6.548, 4.389], [9.125, 3.696, 9.039], [0.328, 3.914, 3.082], [10.074, 2.728, 6.575], [7.71, 8.297, 7.437], [9.245, 9.817, 8.379], [3.396, 9.852, 6.097], [5.932, 8.472, 1.733], [0.63, 2.867, 1.303], [0.453, 4.622, 7.306]], "Si": [[1.913, 2.57, 6.253], [6.832, 10.229, 0.093], [6.485, 0.267, 6.539], [5.618, 0.242, 8.772], [10.441, 7.913, 2.339], [7.139, 2.199, 9.236], [7.742, 9.608, 3.15], [3.271, 0.5, 8.165], [2.273, 9.277, 1.855], [0.77, 9.489, 7.519], [0.697, 1.794, 9.083], [9.149, 0.439, 0.081], [7.59, 1.338, 3.735], [9.839, 10.524, 2.858], [2.933, 1.159, 3.728], [5.158, 0.178, 2.098], [8.036, 1.927, 5.958], [2.419, 1.039, 0.715], [0.353, 0.449, 6.001], [7.795, 3.832, 1.464], [8.325, 9.555, 5.443], [3.129, 3.274, 9.396], [5.58, 2.891, 7.755], [5.415, 1.792, 0.368]]}}, "run_times": ["melt and quenches on learned NEPs in LAMMPS, and an anneal on PET-MAD-S 1.6, 6 runs (109 atoms): 5,145 to 5,301 s each on 4 vCPUs (AMD EPYC).", "r²SCAN+rVV10 relaxation in VASP, 5 runs (109 atoms): 280 to 1,528 s each on 16 vCPUs (AMD EPYC, Intel Xeon).", "a step, with no result, 3 runs: 47 to 96 s each on 16 vCPUs (AMD EPYC, Intel Xeon).", "r²SCAN+rVV10 elastic constants in VASP, 5 runs (109 atoms): 721 to 1,153 s each on 16 vCPUs (AMD EPYC).", "HSE06 levels in VASP, 3 runs (109 atoms): 94 to 114 s each on 16 vCPUs (AMD EPYC).", "r²SCAN optical spectrum in VASP, 3 runs (109 atoms): 456 to 596 s each on 16 vCPUs (AMD EPYC, Intel Xeon)."]}